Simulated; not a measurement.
{"property": "binding of a point defect to a dislocation", "host": "SiC", "host_structure": "4H", "dislocation": "basal 30° Shockley partial", "burgers_vector": "1/3⟨1-100⟩, 1.78 Å long", "line": "⟨11-20⟩", "glide_plane": "(0001)", "core": "C core", "form": "glide set, with its core atoms paired along the line", "defect": "interstitial Al", "series": ["Interstitials at the basal 30° Shockley partial (C core) in 4H-SiC, by defect", "Interstitial Al at the dislocations of 4H-SiC, by dislocation"], "definition": "The defect's energy in the perfect crystal less that at its best place found at the core, each over the same cell without it, so that a positive value means attraction. The defect is defined by the atoms added and removed, and may take any shape. The main value has the Fermi level at the middle of each method's own gap, and on each side the charge that HSE06 makes stable there, among those found. The cores' own bands keep their filling.", "cell": "A periodic cell of 896 atoms, 12.3 Å long along the line, has two straight dislocations of opposite sign, joined by a ribbon of single Shockley stacking fault. Each lies 17 Å from the nearest other, and the cell was strained to cancel its mean stress, except along the line. The two cores are chemically unlike. One dislocation takes the defect.", "method": "Plane-wave PAW DFT in our DFT code, at 0 K, with no vibrations or spin–orbit coupling. Every run has a cutoff of 330 eV (the middle of its fade, and below the program's default for many elements) and Gaussian smearing of 0.01 eV. r²SCAN relaxed the structures, at its own lattice. The values in HSE06 and a dielectric-dependent r²SCAN hybrid (15.1% exact exchange, which is 1/ε∞ in r²SCAN) are single points on those. Each supercell's energy follows our DFT code's search for lower electronic states, magnetic ones included. The reference is a perfect supercell of 896 atoms with the same length along the line. Forces are under 0.02 eV/Å, at the k-point (¼, ¼, ¼). Charged cells have Kumagai and Oba's correction, with r²SCAN's static permittivity (a mean of 10.0), and the two cells are aligned by the potential at the atoms farthest from the cores. A charge counts only where our own test finds its carriers bound to the defect, and not spread through the cell or along a core. A carrier that only a hybrid's own relaxation would trap is missed.", "search": "At the core the learned potential PET-MAD made 96 relaxations, from unlike hollows and other places and from random leaps. At each charge of the main search another learned potential relaxed 76 starts. In 256 more in all, the interstitial had changed places with a near atom. DFT relaxed 33 structures: the lowest of those, and at other charges its own lowest and some with a bond opened. The perfect crystal was searched likewise, with 24 in DFT.", "known_errors": "This kind of calculation missed its small check against measurements. In Si, r²SCAN binds neutral O 44% and neutral B 90% more strongly than measured, and neutral Au 53% more weakly, though measurements average over sites. A weaker check of sites, mostly against images of nitride alloys, passed with 9 of 10: in eight cases in GaN, AlN and diamond (four from one experiment) r²SCAN puts the solute on the observed side of the core, as its size alone would, and in GaN it picks the dislocation that gathers more Al, but not the one that gathers more Mg. Binding energies in other hosts, and the charge levels, are unchecked. In 15 repeats, a cell with 1.8 times the atoms changed r²SCAN's binding by 0.025 eV (3%) on average, and by up to 0.08 eV (20%) for a charged dopant in GaAs. In 5, a longer line changed it by 0.016 eV (1%) on average. In 29 random cases, two searches from different seeds, one twice as wide and neither with exchanges of atoms, gave main values within 0.05 eV in 25. For a vacancy and an interstitial in SiC they differed by 0.6 and 0.7 eV (19 and 66%). In 6 cases the energy at some charge differed by over 0.1 eV, so the other charges and the levels are less sure. On 67 bindings in 14 semiconductors, r²SCAN in VASP differed by 0.024 eV (2%) on average, and at most by 0.18 eV (43%), for Cu in InP. That leaves out five in which VASP ended in another spin state, and those in which it gave no value. In 58 tests of r²SCAN, PBEsol and RPBE on small cells, these settings gave forces within 0.5% of those at 600 eV with the default cores.", "charge": {"at_the_core": 1, "in_the_perfect_crystal": 3}, "binding_energy_eV": {"r²SCAN": 4.74, "HSE06": 4.36, "dielectric-dependent r²SCAN hybrid": 4.7}, "agreement": "All find attraction. They span 0.38 eV, or 8% of their mean size.", "by_charge": {"+3": {"r²SCAN at the core": "changes the other dislocation's bonds, probably by passing carriers to it", "r²SCAN in the perfect crystal": "4 C at 1.89 Å, 0.0 μB"}, "+2": {"r²SCAN at the core": "not calculated", "r²SCAN in the perfect crystal": "4 C + 3 Si at 1.89–2.35 Å, 1.0 μB"}, "+1": {"r²SCAN at the core": "4 C + 1 Si at 1.84–2.30 Å, 0.0 μB", "r²SCAN in the perfect crystal": "4 C + 1 Si at 1.89–2.36 Å, 0.0 μB", "binding_eV": {"r²SCAN": 5.65, "HSE06": 5.57}}, "0": {"r²SCAN at the core": "4 C at 1.96–2.26 Å, 1.0 μB", "r²SCAN in the perfect crystal": "5 C + 1 Si at 1.84–2.29 Å, 1.0 μB, and metastable, as freeing carriers to a band gains 0.21 eV"}, "−1": {"r²SCAN at the core": "4 C at 1.96–2.25 Å, 0.0 μB", "r²SCAN in the perfect crystal": "leaves electrons in a band"}, "−2": {"r²SCAN at the core": "4 C at 1.98–2.18 Å, 1.0 μB, but not stable while the clean core is neutral, so the core itself may hold these carriers", "r²SCAN in the perfect crystal": "not calculated"}, "−3": {"r²SCAN at the core": "4 C + 2 Si at 1.94–2.42 Å, 0.0 μB, but not stable while the clean core is neutral, so the core itself may hold these carriers", "r²SCAN in the perfect crystal": "not calculated"}}, "charge_levels": {"about": "Transitions between the charges that count, in eV above the perfect crystal's valence edge, so with no shallow, hydrogen-like ones. HSE06 has only the charges that r²SCAN makes stable, or nearly so, in or near its gap, at the core or in the crystal. The core's are given only within the window in which the clean core stays neutral, as judged by the clean array's bands and by opening a bond to trap two carriers. Here it's narrowed by a deeper trap, which separate runs found by relaxing a guest's charged form without the guest.", "r²SCAN": {"crystal's_gap": 2.61, "in_the_perfect_crystal": {"+3/+1": 1.76}, "window": [0.44, 1.7], "at_the_core": {"+1/−1": 1.52}, "binding_eV_with_the_Fermi_level_at_the_window's_ends": [3.01, 5.88]}, "HSE06": {"crystal's_gap": 3.14, "in_the_perfect_crystal": {"+3/+1": 2.18}, "window": [0.46, 2.39], "at_the_core": {"+1/−1": 2.0}, "binding_eV_with_the_Fermi_level_at_the_window's_ends": [2.14, 6.35]}}, "by_place": {"about": "r²SCAN's binding at each unlike place that it relaxed, with the charge +1 there and in the perfect crystal. It leaves out 1 where the defect didn't hold that charge or the other dislocation changed, which may be lower.", "columns": ["x from the core's middle (Å)", "y", "the clean site's volume (% over the crystal's)", "nearest atoms", "binding (eV)"], "rows": [[0.5, -0.8, -3.0, "4 C + 1 Si at 1.84–2.30 Å", 5.65], [1.2, 0.7, 3.8, "4 C + 1 Si at 1.88–2.32 Å", 5.4], [0.1, 0.7, 6.7, "4 C + 2 Si at 1.92–2.33 Å", 5.21], [1.1, 0.7, 3.8, "4 C + 1 Si at 1.86–2.29 Å", 4.6]]}, "structures_in_r²SCAN": {"about": "Of the main states. Atoms are given in Å from the guest, with z along the line, and at the core y normal to (0001). The crystal's nearest neighbours are 1.89 Å apart. An interstitial's clean site is the six nearest atoms of the clean cell. A Löwdin charge depends on its basis, and suits only a comparison of the two places.", "clean_core": {"period_ang": 6.16, "in_6.16_ang_of_line": {"rings_of_3_4_5_or_7_atoms": {"5": 3}, "atoms_without_their_four_usual_neighbours": {"C bonded to 1 C and 3 Si": 2}}, "shortest_and_longest_bonds_ang": {"Si–C": [1.81, 1.98], "C–C": [1.74, 1.74]}, "least_and_greatest_bond_angle_deg": [89, 128]}, "at_the_core": {"ang_from_the_core's_middle": 1.0, "side": "the extra half-plane's (compressed)", "clean_site's_Voronoi_volume_percent_over_the_crystal's": -3.0, "electron's_potential_energy_at_the_clean_site_over_the_far_atoms'_eV": -0.02, "nearest_atoms": "4 C + 1 Si at 1.84–2.30 Å", "host_atoms_that_moved_over_0.3_bonds": 2, "Lowdin_charge_e": 0.94, "moment_added_to_the_cell_muB": 0.0, "charge_correction_eV": 0.07, "atoms": ["Al 0.00 0.00 0.00", "C -0.61 0.34 -1.70", "C -0.52 0.38 1.74", "C 1.91 0.51 -0.14", "C 0.29 -1.99 0.06", "Si 1.10 1.25 1.59", "Si -0.63 -1.53 -1.65", "Si -0.60 -1.48 1.82", "Si 1.00 1.18 -1.92", "Si 2.11 -1.43 -0.05", "Si -2.21 1.12 -1.23", "Si -2.16 1.12 1.95", "C -3.07 0.50 0.35", "C 0.84 3.04 1.06"]}, "in_the_perfect_crystal": {"nearest_atoms": "4 C at 1.89 Å", "host_atoms_that_moved_over_0.3_bonds": 0, "Lowdin_charge_e": 0.89, "moment_added_to_the_cell_muB": 0.0, "charge_correction_eV": 0.64, "atoms": ["Al 0.00 0.00 0.00", "C -0.89 0.63 -1.54", "C -0.89 0.63 1.54", "C 0.00 -1.89 0.00", "C 1.78 0.63 0.00", "Si 0.97 1.38 1.67", "Si 0.97 1.38 -1.67", "Si -0.97 -1.39 -1.67", "Si -0.97 -1.39 1.67", "Si -1.94 1.38 0.00", "Si 1.94 -1.39 0.00"]}}, "run_times": ["r²SCAN relaxation of the host alone in the dipole's cell, with a search for lower electronic states, in our DFT code (896 atoms): 552 s on 32 vCPUs (AMD EPYC).", "a search of a defect's sites and shapes, with the learned potential PET-MAD, 2 runs (896 atoms): 471 to 542 s each on 16 vCPUs (AMD EPYC, Intel Xeon).", "r²SCAN relaxation of the defect in the dipole's cell, with a search for lower electronic states, in our DFT code, 33 runs (897 atoms): 32 to 190 s each on one H100.", "relaxations with a learned potential, and not DFT, 18 runs (897 atoms): 14 to 49 s each on one shared H100.", "r²SCAN relaxation of the host after the guest has left, in the dipole's cell, with a search for lower electronic states, in our DFT code, 9 runs (896 atoms): 39 to 144 s each on one H100.", "HSE06 single point of the defect in the dipole's cell, with a search for lower electronic states, in our DFT code, 3 runs (897 atoms): 60 to 65 s each on one H100.", "HSE06 single point of the host alone in the dipole's cell, with a search for lower electronic states, in our DFT code (896 atoms): 57 s on one H200.", "r²SCAN relaxation of carriers that the clean core traps, in the dipole's cell, with a search for lower electronic states, in our DFT code, 2 runs (896 atoms): 652 to 792 s each on 32 vCPUs (AMD EPYC).", "HSE06 single point of carriers that the clean core traps, in the dipole's cell, with a search for lower electronic states, in our DFT code (896 atoms): 57 s on one H200.", "dielectric-dependent r²SCAN hybrid single point of the defect in the dipole's cell, with a search for lower electronic states, in our DFT code (897 atoms): 86 s on one H100.", "dielectric-dependent r²SCAN hybrid single point of the host alone in the dipole's cell, with a search for lower electronic states, in our DFT code (896 atoms): 78 s on one H200.", "r²SCAN relaxation of the host alone in the perfect supercell, with a search for lower electronic states, in our DFT code (896 atoms): 455 s on 32 vCPUs (AMD EPYC).", "r²SCAN relaxation of the defect in the perfect supercell, with a search for lower electronic states, in our DFT code, 24 runs (897 atoms): 32 to 160 s each on one H100.", "HSE06 single point of the defect in the perfect supercell, with a search for lower electronic states, in our DFT code, 3 runs (897 atoms): 63 to 69 s each on one H100.", "HSE06 single point of the host alone in the perfect supercell, with a search for lower electronic states, in our DFT code (896 atoms): 61 s on one H200.", "dielectric-dependent r²SCAN hybrid single point of the defect in the perfect supercell, with a search for lower electronic states, in our DFT code (897 atoms): 84 s on one H100.", "dielectric-dependent r²SCAN hybrid single point of the host alone in the perfect supercell, with a search for lower electronic states, in our DFT code (896 atoms): 88 s on one H100."]}